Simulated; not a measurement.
{"formula": "SrGdCuSe2S", "space_group": "Cmcm", "property": "refractive index and optical absorption", "method": {"name": "r²SCAN by independent particles, moved to HSE06's gap, without excitons, local fields, phonons or spin–orbit coupling", "program": "dft", "known_error": "We have no test on magnets, and in our tests on 54 other crystals with direct gaps over 1.2 eV, it missed the refractive index measured below the gap by 3% on average."}, "notes": ["In a magnet one shift for all transitions is crude, and those within an ion's own shell, which colour many such crystals, are missing. r²SCAN misplaces the f levels of Gd, so the transitions from or to them are unreliable.", "The onsets share the error of HSE06's gap. In our tests on 80 compounds of Cu or Ag, HSE06 missed the measured gap by 0.35 eV on average, and was usually too narrow.", "Coordinates of k are in the reciprocal axes of the conventional cell.", "The remaining notes are on the crystal's structure and ground state.", "The gap in r²SCAN is typically 20 to 30% too narrow, by our tests.", "r²SCAN can choose the wrong magnetic order, or give one to a crystal that really has none."], "structure": {"cell": {"a": 4.062, "b": 13.406, "c": 10.414}, "sites": [["Sr", "4c", 0, 0.2616, 0.25], ["Gd", "4a", 0, 0, 0], ["Cu", "4c", 0, 0.5255, 0.25], ["Se", "8f", 0, 0.3577, 0.5685], ["S", "4c", 0, 0.9292, 0.25]], "relaxed_in": "r²SCAN", "starting_structure": "a calculated one from the Open Quantum Materials Database"}, "values": {"refractive_index_at_long_wavelengths": 2.55, "electronic_permittivity": 6.48, "refractive_index_at_589_nm": 2.75, "refractive_index_at_589_nm_by_polarisation": {"along a": 2.79, "along b": 2.7, "along c": 2.75}, "birefringence_at_long_wavelengths": 0.072, "birefringence_at_589_nm": 0.087, "abbe_number": null, "onset_of_direct_absorption_at_1_per_μm_eV": 2.56, "onset_above_band_gap_eV": 0.66, "onset_of_direct_absorption_at_10_per_μm_eV": 3.25, "direct_absorption_at_589_nm_per_μm": 0, "efficiency_of_an_ideal_solar_cell_0.5_μm_thick_by_direct_absorption_percent": 8.9}, "ground_state": {"method": "r²SCAN", "program": "dft", "energy_above_hull_meV_per_atom": 0, "magnetic_order": "antiferromagnetic"}, "notes_on_the_results": {"notes": ["Every transition is moved up by 0.64 eV, which makes the least direct gap 2.28 eV, as in HSE06. The band gap in HSE06 is 1.90 eV, and without phonons nothing is absorbed between the two.", "The transition across r²SCAN's least direct gap, at the zone-boundary point k = (0, 1, 0), is forbidden or nearly so: its Kane energy 2|p|²/m is under 0.01 eV. The first transition at that point whose mean Kane energy is 1 eV or more lies 1.47 eV higher.", "Some polarisation reaches 1 per μm at 2.47 eV, and at 2.68 eV all of them do, a spread of 0.21 eV. By axis, it is first reached at 2.47 eV along a, 2.58 eV along b and 2.68 eV along c.", "Up to 9 eV, the mean ε₂, smoothed by 0.1 eV, has peaks of 8.4 at 4.2 eV and 8.0 at 7.7 eV.", "The mean index rises by 0.2272 from 656 to 486 nm, for an Abbe number of 7.7, which doesn't count, since the crystal absorbs at or near those wavelengths.", "Sunlight (AM1.5G) offers 17.0 mA/cm² above the band gap of 1.90 eV, of which a film 500 nm thick on a mirror, with no reflection at its front, absorbs 6.1 by direct transitions. With only the radiative loss of a perfect absorber with that gap, a film's efficiency would be 8.9%. With so indirect a gap a real film also absorbs with a phonon's help, as silicon does, and could be far more efficient."]}, "run_times": {"this_property": ["HSE06 single point with band energies (12 atoms, 24 k-points, bands at 3 k-points, spin-polarised): 86 s on 16 vCPUs (Intel Xeon).", "r²SCAN single point with independent-particle optics (12 atoms, 144 k-points, 172 bands, k·p interpolation between the k-points, spin-polarised): 2.0 min on 16 vCPUs (Intel Xeon).", "r²SCAN single point with independent-particle optics (12 atoms, 144 k-points, 1 k-point for the optics, 55 empty bands, spin-polarised): 65 s on 16 vCPUs (Intel Xeon).", "Together these used 72 vCPU-minutes."]}}